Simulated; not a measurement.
{"formula": "LaYCu2Ga2", "space_group": "P-3m1", "property": "orbital make-up of the electronic states", "method": {"name": "r²SCAN, with Löwdin's projections of the states", "program": "our DFT code", "known_error": "In our tests on 61 crystals, our DFT code and VASP agreed within 0.05 eV on a centre and 1 point on a share nine times in ten, but another choice of orbitals often changes a share by 10 to 60% of itself, and typically moves a centre by 0.1 eV, or by 0.3 for an early metal's d and 0.7 for a metal's p."}, "notes": ["Our DFT code projects the states on free atoms' orbitals, made orthogonal by Löwdin's method, and our own script averages over energy, so counts and shares are approximate.", "A shell's centre is the mean energy of the middle 80% of its filled states, over all its element's atoms, and its marks are the means around their 10% and 90% points. Its count includes its share of the bonds, so a formally empty shell has one too.", "Energies are from the Fermi level, and states are counted down to −12 eV, or −17 for La 5d, Y 4d, Ga 4s and Ga 4p. A shell may have gaps between its marks, so its centre is a mean and needn't be a level. Weight in a distant band can pull a mark far out, and the centre too.", "Densities of states are of both spins, and are converged to about 5%, except beside narrow peaks and in dips. Those at the Fermi level are averaged over about 0.1 eV, so beside a steep edge they take in its tail.", "The rest of the states lies in shells that aren't named, such as most elements' outer s, or in no orbital, as between the atoms. Most metals' empty p shells aren't projected on, so their neighbours' counts and shares take in part of that weight.", "The d shells of La and Y are wide enough to take in part of the neighbours' states, so their weight in the filled states and at the Fermi level can be too high.", "The f shell of La is empty in the free atom, so its count is mixed in from other states, and its weight in the filled states and at the Fermi level depends much on the projection."], "structure": {"cell": {"a": 4.381, "c": 7.47}, "sites": [["La", "1a", 0, 0, 0], ["Y", "1b", 0, 0, 0.5], ["Cu", "2d", "1/3", "2/3", 0.2913], ["Ga", "2d", "1/3", "2/3", 0.7188]], "relaxed_in": "r²SCAN", "starting_structure": "a calculated one from the Alexandria database"}, "values": {"filled_shells": {"La 5d": {"electrons_per_atom": 2.0, "centre_eV": -1.92, "lower_mark_eV": -5.8, "upper_mark_eV": -0.2}, "La 4f": {"electrons_per_atom": 0.1, "centre_eV": -1.22, "lower_mark_eV": -3.8, "upper_mark_eV": -0.1}, "Y 4d": {"electrons_per_atom": 2.2, "centre_eV": -2.34, "lower_mark_eV": -6.2, "upper_mark_eV": -0.2}, "Cu 3d": {"electrons_per_atom": 9.7, "centre_eV": -3.02, "lower_mark_eV": -3.5, "upper_mark_eV": -2.5}, "Ga 4s": {"electrons_per_atom": 1.2, "centre_eV": -6.2, "lower_mark_eV": -7.4, "upper_mark_eV": -2.4}, "Ga 4p": {"electrons_per_atom": 2.6, "centre_eV": -1.72, "lower_mark_eV": -4.1, "upper_mark_eV": -0.2}}, "states_at_the_fermi_level_per_eV_per_atom": 0.59, "mean_states_per_eV_per_atom_in_ranges_from_the_fermi_level": {"−1.5 to 0 eV": 0.67, "−0.3 to 0 eV": 1.02, "0 to 0.3 eV": 0.48, "0 to 1.5 eV": 0.51}, "shares_at_the_fermi_level_percent": {"Ga 4p": 40, "La 5d": 25, "Y 4d": 17, "Cu 3d": 8, "La 4f": 3, "Ga 4s": 1, "the rest": 6}, "states_at_the_fermi_level_per_eV_per_atom_of_its_element": {"La 5d": 0.9, "La 4f": 0.094, "Y 4d": 0.61, "Cu 3d": 0.14, "Ga 4s": 0.015, "Ga 4p": 0.7}}, "ground_state": {"method": "r²SCAN", "program": "our DFT code", "energy_above_hull_meV_per_atom": 15, "magnetic_order": "none"}, "notes_on_the_results": {"notes": ["Within 1.5 eV of the Fermi level the density of states, per eV and atom and averaged over about 0.1 eV, is highest (1.26) at −0.25 eV. It stays above half of that from −0.47 to −0.03 eV. Within 1.5 eV of the Fermi level it is lowest (0.29) at the lower end of that range."]}, "run_times": {"this_property": ["Our DFT code, r²SCAN single point with density of states (6 atoms, 405 k-points, 2,601-point k-mesh for the density of states): 13 s on 16 vCPUs (AMD EPYC)."]}}